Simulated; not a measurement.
{"material": "amorphous Si₇₄N₁₇O₉ at 2.383 g/cm³", "nominal_atomic_percent": {"N": 17.0, "O": 9.0, "Si": 74.0}, "how_its_cells_were_made": "Learned potentials (NEPs) cooled 6 melts of about 100 atoms (starting temperature 2900 to 3400 K) at 5.1 to 22 K/ps, at the stated density. Of several coolings of each, the amorphous one of lowest energy was annealed by the learned potential PET-MAD. The amorphous ones were 6 from NEP89. VASP, in r²SCAN+rVV10 without spin, then relaxed each glass's atoms at 0 K. Springs hindered gas molecules from forming while it was hot. The density is an input. So fast a quench leaves far more dangling bonds than a real film has, and the composition may really crystallise or unmix.", "cells": 6, "density": {"method": "It's an input.", "g_per_cm3": 2.38}, "pressure": {"method": "The static pressure at that density, in r²SCAN+rVV10 by our DFT code.", "known_error": "It was within 1.5 GPa of VASP's in 19 films. It depends on the quench, and isn't a prediction of a deposited film's stress.", "gpa": -1.4}, "thermal_conductivity": {"method": "Calculated by the harmonic theory of Allen and Feldman, in r²SCAN+rVV10 without spin, by our plane-wave PAW DFT code. That relaxed each cell's atoms again at its volume, to 0.003 eV/Å, and found its force constants by perturbation theory, at 500 eV and the k-point (¼, ¼, ¼). They were interpolated to 4×4×4 wavevectors, with the long-ranged forces of the Born charges. Those forces are left out in cells 3 and 5, where the filled and empty levels at that k-point, which may be a defect's, lie within 0.5 eV, and the levels there are smeared by 0.05 eV. A mode's diffusivity sums its couplings to the others by the heat flux, and we gave that sum's delta function a Gaussian's standard deviation of 1.2 to 1.3 meV, which is four spacings of the lower half of the modes. The modes have Bose–Einstein statistics, and the structure is frozen at every temperature. Anharmonicity, the long free paths of sound waves, any electrons' heat and a film's interfaces are left out.", "known_error": "It failed its check, and can read far too low. For 17 films of silicon nitride, silicon and carbon at room temperature, it gave a median 0.7 of the measured value, and 0.4 to 1.0 for eight in ten. It told them apart no better than one constant does. Hydrogenated silicon came out at a third of the measured value, and a bulk diamond-like carbon at under a tenth. Three carbon films read 0.8 to 1.5 at room temperature, and 0.4 to 0.9 at 100 K.", "numerical_tests": "In tests on ten networks' cells, more k-points moved the value at 300 K by 1% or less, and the Born charges' forces by up to 3%. Twice the atoms raised silicon's by 11%. VASP's force constants, with our own sum, agreed within about 1% in one cell.", "cautions": ["Some of these results are doubtful; see the notes after them."], "at_300_k_w_per_m_k": 0.751, "its_standard_error_over_the_cells": 0.01, "by_cell_at_300_k_w_per_m_k": {"1": 0.741, "2": 0.726, "3": 0.803, "4": 0.736, "5": 0.744, "6": 0.754}, "thermal_diffusivity_at_300_k_mm2_per_s": 0.432, "by_temperature_w_per_m_k": {"100 K": 0.414, "150 K": 0.567, "200 K": 0.659, "250 K": 0.715, "300 K": 0.751, "400 K": 0.792, "500 K": 0.813, "600 K": 0.825}, "notes_on_the_results": {"cautions": ["In every cell, halving or doubling the Gaussian changes the value at 100 K by 10 to 15%."]}}, "minimum_thermal_conductivity": {"method": "Cahill and Pohl's formula, for comparison, with the speeds of sound from Voigt's averages of VASP's r²SCAN+rVV10 elastic constants. For those a learned potential proposed how the ions follow a strain.", "known_error": "For 17 films, the value at 300 K was a median 0.75 of the measured one, and 0.55 to 1.5 for eight in ten. It told them apart no better than one constant does.", "longitudinal_and_transverse_speeds_km_per_s": [7.81, 4.58], "at_300_k_w_per_m_k": 1.1, "at_high_temperature_w_per_m_k": 1.4}, "thermodynamics": {"method": "Our harmonic sums over the same r²SCAN+rVV10 modes of our DFT code, at constant volume.", "known_error": "They weren't checked against measurements. They leave out anharmonicity, expansion, the glass transition and the configurational entropy.", "heat_capacity_j_per_g_k": {"100 K": 0.266, "150 K": 0.432, "200 K": 0.561, "250 K": 0.657, "300 K": 0.729, "400 K": 0.824, "500 K": 0.88, "600 K": 0.916}, "vibrational_entropy_at_300_k_j_per_k_and_mole_of_atoms": 17.0, "zero_point_energy_mev_per_atom": 76.9}, "vibrations": {"method": "Our sums over the same harmonic r²SCAN+rVV10 modes and Allen–Feldman diffusivities of our DFT code, with the cells pooled. A participation ratio is 1 where all atoms share a mode's energy equally.", "known_error": "They weren't checked against measurements. In four cells of various glasses, VASP's wavenumbers agreed within about 5 cm⁻¹ (root mean square). So small a cell describes the lowest band poorly, and overstates a localised mode's participation ratio.", "columns": ["per cent of the modes", "their mean diffusivity in mm²/s", "per cent of the conductivity at 300 K", "their mean participation ratio at Γ", "per cent of the infrared intensity at Γ, by the Born charges of cells 1, 2, 4 and 6"], "by_wavenumber_per_cm": {"0 to 100": [3.7, 1.41, 16.4, 0.32, 0.2], "100 to 200": [18.9, 0.617, 36.0, 0.47, 1.2], "200 to 300": [14.8, 0.532, 22.6, 0.49, 2.0], "300 to 400": [17.6, 0.358, 16.2, 0.46, 3.9], "400 to 500": [18.1, 0.174, 7.1, 0.34, 6.7], "500 to 600": [8.2, 0.075, 1.2, 0.18, 3.0], "600 to 700": [3.3, 0.028, 0.1, 0.11, 2.5], "700 to 800": [4.5, 0.031, 0.2, 0.07, 17.8], "800 to 900": [4.5, 0.047, 0.2, 0.07, 29.0], "900 to 1000": [3.9, 0.04, 0.1, 0.06, 23.1], "1000 to 1100": [2.0, 0.02, 0.0, 0.05, 8.7], "1100 to 1200": [0.6, 0.004, 0.0, 0.03, 1.8]}}, "dielectric_response": {"method": "Perturbation theory in r²SCAN+rVV10 by our DFT code, on a shifted 2×2×2 mesh, with the ions' part from the harmonic modes at Γ. One soft mode can dominate that part in a cell, so these are medians over cells 1, 2, 4 and 6.", "known_error": "These weren't checked against measurements, and defect levels in a quenched cell's gap can inflate them. In 16 cells the electronic constant was a median 7% above that of a method in VASP, and the static one 11%.", "electronic_dielectric_constant": 11.8, "static_dielectric_constant": 14.8, "mean_born_charges_e": {"N": -3.22, "O": -2.35, "Si": 1.03}}, "run_times": ["r²SCAN+rVV10 relaxation, perturbation theory with a field and Allen–Feldman sums in our DFT code, 4 runs (97 to 103 atoms): 876 to 926 s each on 16 vCPUs (AMD EPYC).", "r²SCAN+rVV10 relaxation, perturbation theory and Allen–Feldman sums in our DFT code, 2 runs (97 atoms): 632 to 672 s each on 16 vCPUs (AMD EPYC)."]}